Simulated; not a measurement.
{"formula": "Ca2SeS", "space_group": "R-3m", "property": "orbital make-up of the electronic states", "method": {"name": "r²SCAN, with Löwdin's projections of the states", "program": "our DFT code", "known_error": "In our tests on 61 crystals, our DFT code and VASP agreed within 0.05 eV on a centre and 1 point on a share nine times in ten, but another choice of orbitals often changes a share by 10 to 60% of itself, and typically moves a centre by 0.1 eV, or by 0.3 for an early metal's d and 0.7 for a metal's p."}, "notes": ["Our DFT code projects the states on free atoms' orbitals, made orthogonal by Löwdin's method, and our own script averages over energy, so counts and shares are approximate.", "A shell's centre is the mean energy of the middle 80% of its filled states, over all its element's atoms, and its marks are the means around their 10% and 90% points. Its count includes its share of the bonds, so a formally empty shell has one too.", "Energies are from the valence-band top, and states are counted down to −17 eV. A shell may have gaps between its marks, so its centre is a mean and needn't be a level. Weight in a distant band can pull a mark far out, and the centre too.", "The shares of the highest filled and the lowest empty state are means over any states that are degenerate with them. Those within 0.3 eV can differ, since a flatter band nearby can outweigh that state.", "The rest of the states lies in shells that aren't named, such as most elements' outer s, or in no orbital, as between the atoms. Most metals' empty p shells aren't projected on, so their neighbours' counts and shares take in part of that weight.", "The empty d shell of Ca is projected on for the shares, and not for the counts.", "The d shell of Ca is wide enough to take in part of the neighbours' states, so its weight in the filled states can be too high.", "These states are calculated without spin–orbit coupling, which would split Se 4p.", "The remaining notes are on the crystal's structure and ground state.", "The gap in r²SCAN is typically 20 to 30% too narrow, by our tests."], "values": {"filled_shells": {"Se 4p": {"electrons_per_atom": 5.4, "centre_eV": -1.39, "lower_mark_eV": -2.6, "upper_mark_eV": -0.6}, "S 3p": {"electrons_per_atom": 5.4, "centre_eV": -1.76, "lower_mark_eV": -2.7, "upper_mark_eV": -1.0}}, "shares_within_0.3_eV_of_the_valence_band_top_percent": {"Se 4p": 67, "S 3p": 27, "Ca 3d": 6, "the rest": 1}, "shares_within_0.3_eV_of_the_conduction_band_bottom_percent": {"Ca 3d": 92, "Se 4p": 1, "S 3p": 1, "the rest": 6}, "shares_of_the_highest_filled_state_percent": {"Se 4p": 70, "S 3p": 27, "Ca 3d": 2, "the rest": 1}, "shares_of_the_lowest_empty_state_percent": {"Ca 3d": 94, "the rest": 6}}, "structure": {"cell": {"a": 4.11, "c": 20.158}, "sites": [["Ca", "6c", 0, 0, 0.2471], ["Se", "3a", 0, 0, 0], ["S", "3b", 0, 0, 0.5]], "relaxed_in": "r²SCAN", "starting_structure": "a calculated one from the Alexandria database"}, "ground_state": {"method": "r²SCAN", "program": "our DFT code", "energy_above_hull_meV_per_atom": 7, "magnetic_order": "none"}, "run_times": {"this_property": ["Our DFT code, r²SCAN single point with density of states, 2 runs (4 atoms, 7×7×7 k-mesh, 16×16×16 k-mesh for the density of states): 23 to 24 s each on 4 vCPUs (AMD EPYC).", "Of these, the runs added for the analysis of the shells (methods run: r²SCAN) used 92 vCPU-seconds.", "Of these, the runs added for the analysis of the band edges (methods run: r²SCAN) used 96 vCPU-seconds.", "A calculation may also rest on runs that weren't added for it."]}}